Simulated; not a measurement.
{"formula": "Pb2HgO2I2", "space_group": "C2/m", "property": "refractive index and optical absorption", "method": {"name": "r²SCAN with spin–orbit coupling, by independent particles, with the shift that would give HSE06's gap without the coupling, and without excitons, local fields or phonons", "program": "dft", "known_error": "In our tests it missed 15 measured gaps of compounds of Tl, Pb or Bi by 0.4 eV on average, mostly too low, and eight refractive indices were 4% too high."}, "notes": ["Each transition is smeared by 0.1 eV, which limits how well an onset is placed.", "Local fields would lower the index and the absorption most for light polarised perpendicular to its layers. In our tests on four layered semiconductors, that index less the one within the layers was 0.2 to 0.6 too high, so a large birefringence may be half the real one, and a small one many times too small or of the wrong sign.", "In our tests on five halides of Tl or Pb, HSE06's gap with the coupling was 0.4 to 1.0 eV narrower than the measured one.", "The remaining notes are on the crystal's structure and ground state.", "The gap in r²SCAN+rVV10 is typically 20 to 30% too narrow, by our tests.", "With spin–orbit coupling a gap in r²SCAN+rVV10 is usually too narrow, so it needn't be nearer the real one than the gap without."], "values": {"refractive_index_at_long_wavelengths": 2.54, "electronic_permittivity": 6.48, "refractive_index_at_589_nm": 2.76, "refractive_index_at_589_nm_by_polarisation": {"nearly perpendicular to the ab plane": 2.62, "along b": 2.73, "at 4° from a": 2.93}, "birefringence_at_long_wavelengths": 0.225, "birefringence_at_589_nm": 0.317, "abbe_number": null, "onset_of_direct_absorption_at_1_per_μm_eV": 2.81, "onset_above_band_gap_eV": 0.48, "onset_of_direct_absorption_at_10_per_μm_eV": 3.16, "direct_absorption_at_589_nm_per_μm": 0, "efficiency_of_an_ideal_solar_cell_0.5_μm_thick_by_direct_absorption_percent": 6.2}, "structure": {"cell": {"a": 12.11, "b": 4.097, "c": 8.621, "beta": 123.05}, "sites": [["Pb", "4i", 0.19, 0, 0.7847], ["Hg", "2a", 0, 0, 0], ["O", "4i", 0.1895, 0, 0.056], ["I", "4i", 0.4264, 0, 0.6574]], "relaxed_in": "r²SCAN+rVV10", "starting_structure": "a calculated one, made by putting other elements into a structure from the Materials Project or the Crystallography Open Database and relaxing it with the learned potential PET-OMat"}, "ground_state": {"method": "r²SCAN+rVV10", "program": "dft", "energy_above_hull_meV_per_atom": 0, "magnetic_order": "none"}, "notes_on_the_results": {"notes": ["Every transition is moved up by 0.56 eV, which without the coupling would make the least direct gap 2.86 eV, as in HSE06. The coupling narrows r²SCAN's least direct gap by 0.24 eV, to 2.06 eV, which the shift makes 2.62 eV. It narrows r²SCAN's band gap by 0.31 eV, and the same change turns the 2.64 eV in HSE06 into 2.34 eV.", "Some polarisation reaches 1 per μm at 2.78 eV, and at 2.87 eV all of them do, a spread of 0.09 eV. The first polarisation lies along a and the last nearly perpendicular to the ab plane, 84° apart.", "Up to 10 eV, the mean ε₂, smoothed by 0.1 eV, has peaks of 9.5 at 4.1 eV and 7.6 at 7.0 eV.", "The mean index rises by 0.2234 from 656 to 486 nm, for an Abbe number of 7.9, which doesn't count, since the crystal absorbs at or near those wavelengths.", "Sunlight (AM1.5G) offers 8.4 mA/cm² above the band gap of 2.34 eV, of which a film 500 nm thick on a mirror, with no reflection at its front, absorbs 3.4 by direct transitions. With only the radiative loss of a perfect absorber with that gap, a film's efficiency would be 6.2%.", "Without the coupling, by the same functional and shift, absorption would reach 1 per μm at 3.14 eV, which is 0.50 eV above its band gap of 2.64 eV; the spread between polarisations would be 0.10 eV; the index at 589 nm would be 2.64; the Abbe number would be 11.3; a film's efficiency would be 3.3%."]}, "run_times": {"this_property": ["r²SCAN single point, 2 runs (7 atoms): 10 s (60 k-points) and 20 s (216 k-points) on 4 vCPUs (Intel Xeon).", "r²SCAN single point with band energies, 3 runs (7 atoms, 60 k-points): from 11 s (bands at 107 k-points) to 25 s (bands at 40 k-points) on 4 vCPUs, summing to 47 s.", "HSE06 single point with band energies (7 atoms, 72 k-points, bands at 5 k-points): 21 s on 16 vCPUs (AMD EPYC).", "r²SCAN+SOC single point with band energies (7 atoms, 60 k-points, with a search for the band edges over many further k-points): 15 s on 16 vCPUs (Intel Xeon).", "r²SCAN+SOC single point with independent-particle optics (7 atoms, 108 k-points, 2,916-point k-mesh for the optics, 162 bands): 13 min on 16 vCPUs (Intel Xeon).", "r²SCAN single point with independent-particle optics (7 atoms, 108 k-points, 2,916-point k-mesh for the optics, 81 bands): 78 s on 16 vCPUs (Intel Xeon).", "r²SCAN single point with independent-particle optics (7 atoms, 108 k-points, 81 bands, k·p interpolation between the k-points): 73 s on 4 vCPUs (Intel Xeon).", "Together these used 4.1 vCPU-hours."]}}